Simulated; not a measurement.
{"film": "amorphous In–Ga oxide (In:Ga = 2:1)", "defect": "a proton", "series": "Protons in whole cells of amorphous In–Ga–Zn oxides, from film to film", "method": "Plane-wave PAW DFT in our DFT code, at the one k-point (¼, ¼, ¼) and at the film's own fixed lattice. r²SCAN found the structures, with the middle of a smooth cutoff at 330 eV in the searches and then at 540 eV. HSE06, DD-PBE0 and HISS are single points at those structures, at 510 eV. DD-PBE0 has 1/ε∞ = 0.259 of exact exchange, by the film's calculated ε∞, and HISS is a double range-separated hybrid. An even number of electrons was relaxed without spin, and then tested for a lower magnetic state in r²SCAN, but not in the hybrids. \"HSE06, relaxed\" has each structure converged again in HSE06. The search alone was at the k-point (½, ½, ½). A site is named by the metals about its O in the perfect film. The proton was relaxed from three starts on every O, and from more on the lower ones, with no anneal of the film. The hydride was relaxed in holes throughout the cell, and again about the lowest. A minimum or a hop wasn't kept if its atoms that move over 0.5 Å are 20 or more, and form a chain across the cell, and so join their own images. A glass can relax for good when it's disturbed. So at low or limiting minima the defect was undone and the film relaxed, and any gain of over 0.05 eV was added back there, and at each minimum that is nearer to that film than to the first. That test can miss a gain, so a low site may still owe some of its depth to one. It can also find a gain that a form hadn't taken, which puts that form too high. At −1, H was also searched throughout the cell as a hydroxyl beside two electrons that metals trap, mostly by drawing two metals together as the O between them made way. That search was at (¼, ¼, ¼), and passed over any form whose undoing left the glass itself lower. Each such form has its own correction for images. It had no hops, so how fast it arises is unknown. Hops between those minima were then tried in rounds, the likeliest to carry the flow first, by nudged elastic bands or from guessed saddles, and each saddle was converged and relaxed down both sides. It gets the lesser of their gains, and lies no lower than either. A converged elastic band also joins its own ends, at its top, and a low one that failed to was run longer, with twice the images. A band can step over a narrow saddle or a gain, or pass through a minimum or a hop that spans the cell, and so may join its ends too low. The search paired only minima whose O lie within 3.5 Å in the perfect film, and tried at most two hops between two O. But the film can shift two O together, so a last stage also allowed pairs whose O lie further apart, and any hop that was guessed to be low. It tried those that were likely to lower the way across, in up to six rounds. The long-range barrier is the top of the lowest way that was found from a site to its own periodic image, over the cell's lowest site, without the zero-point energy. The diffusivity D is that of one defect in equilibrium on the whole periodic network, as the mean of three axes. The search aims at the lowest way in any direction, so D is often that of one channel, which repeats from cell to cell. Rates are from harmonic transition-state theory with quantum modes and no thermal expansion, times Skodje and Truhlar's tunnelling factor for a parabolic barrier. A prefactor is one saddle's rate divided by exp(−barrier/kT), so it includes the zero-point energy, which the barrier leaves out. Every method's rate has r²SCAN's prefactor, in which any other mode within 15 cm⁻¹ of zero counts as 15. The modes are the whole cell's, at the search's settings. A site's share of the time includes its vibrations' free energy, and a rate from the lowest site counts only for that site's share. Only the sites and saddles that matter most were converged at 540 eV, and have their own hybrids and modes. The rest keep the search's energies, moved as those moved on average, though a hybrid can reorder them by a few tenths of an eV. A linear fit of ours, of the hybrids' energies to interatomic distances, then picked any further minima of charge +1 that a hybrid might put under the lowest, and up to three of those were converged too. One was passed over if it lay in another relaxed film, or if its own or a neighbour's undoing showed a gain in r²SCAN, or by that fit one of over half its depth in a hybrid. No value is the fit's. It also picked saddles to converge, where their assumed heights made a hybrid's way across seem too low or too high. A step's free energy is never taken as lower than that of either end. Where unconverged minima more than halved D in that way, the weightiest were converged too. A missed hop would make D too low, and a missed deeper site too high. A real film also has rarer and deeper sites than one cell, and other defects that trap, so fewer defects should move more slowly there. A formation energy has the Fermi level at the same method's conduction edge, with the atoms at rest, counts O from ½O₂ and H from ½H₂, and has Kumagai and Oba's correction for a charge's images, as the mean over the cell's converged structures at that charge. The level is the Fermi level at which the lowest forms that were found at the two charges tie, wherever they lie in the cell. It's counted from that edge, so one in the gap is negative. D at the edge is for the Fermi level at the conduction edge, if the proton freely becomes the cell's lowest hydride or, where that was searched, its lowest hydroxyl beside two trapped electrons, which are assumed not to move. It counts H's own three modes in each. A hydride can in fact hop, which may raise it by several decades where the (+1/−1) level is in the gap, while a lower form at −1 would lower it. In, Ga and Zn count as bonded to O within 2.65, 2.35 and 2.5 Å, and to H within 2.45, 2.2 and 2.25. A bond to O is broken or made if it passes that by 0.15 Å on both sides.", "film's_making": "The film is modelled by 8 cubic, periodic and stoichiometric cells of 180 atoms, with no surface and no hydrogen of their own. A learned potential cooled each from a melt, at 10 K/ps from 1,900 to 700 K, at no pressure. r²SCAN relaxed the cells to zero pressure, though a cube keeps a shear stress of about 1 GPa, and aged them: it put a vacancy (neutral, and +2) or a proton at each O, or a hydride beside each metal atom, relaxed, undid that and relaxed again, and kept any form that was over 0.04 eV lower with no O–O or metal–metal bond. A wider search can still find lower ones. A sputtered or ALD film isn't made so, and its structure may differ.", "known_errors": "In six cells of different compositions, r²SCAN's search went on with more starts at every O and about 70% more hops, but within its limits on which minima it pairs. That moved the barrier by at most 0.04 eV (3%), and D at 300 °C by at most 0.4 of a decade. An anneal by a learned potential, of 32 ps at up to 900 K, then led to a deeper site in two, by 0.12 and 0.18 eV (9 and 15% of the barrier, and about a decade in D), or in all six, by up to 0.5, if changes that span the cell count. In 14 cells the lowest site and the two weightiest saddles were converged again in a cell eight times as large, in r²SCAN at the lower cutoff and with no new search. The heights of 27 saddles moved by 0.12 eV (root mean square; 9% of the mean barrier), and by up to 0.3, while 1 didn't converge. None of those cells was of lowered density. Some of a site's depth in a hybrid may be a gain of the film's that r²SCAN lacks. The remaining tests were of single hops in such films. At the full cutoff and with opposite finite differences, 12 hops' r²SCAN prefactors moved by 0.08 of a decade (root mean square; 20%), but the harmonic approximation itself wasn't tested. At the same structures, 31 r²SCAN barriers differed in VASP by 0.05 eV (root mean square; 6%). Against the RPA at the same structures, 36 barriers of defects with H were on average 12% lower in r²SCAN, and 7 to 8% in HSE06 and DD-PBE0, while HISS's scattered by 12%. For 24 of bare vacancies, the root mean square difference was 5% in HSE06 and DD-PBE0, 10% in r²SCAN and 14% in HISS.", "lab_check": "For H⁺ in crystalline In₂O₃, HSE06's diffusivity at 450 °C was 6 times the measured one, within our bar of 30 times, but its activation energy was 44% (0.21 eV) too high, which misses our bar of 25%. In amorphous InGaZnO₄, HSE06's diffusivity (a geometric mean of eight cells) was off from four measured ones by a factor of 12 (from the logarithms' root mean square), within the bar of 30, being about 12 times too low at 100 °C and 19 times too high at 400. Its activation energy was 54% (0.44 eV) over the slope through those four, which misses the bar of 25%, and the other methods' were 46 to 68% over. The search was widened after the first comparison, in which HSE06 had a factor of 14 and 61%. The four are from one study, by way of a later paper's figure, of films rich in H whose ratio we took to be 1:1:1, and don't lie on one line: deuterium's slope up to 200 °C is 0.89 eV, and H's from 300 °C is 1.29. In crystalline ZnO, where we set no bar as measured slopes disagree, HSE06's diffusivity at 300 °C was about 85 times two measured ones, which traps may lower. Models of films' anneals and transistors' drift that were built on like calculations have missed their tests against measurements.", "cell": {"name": "cell 7", "atoms": "In48 Ga24 O108", "side_Å": 13.21, "film's_density_g/cm³": 6.44, "defects_per_cm³": "4e+20"}, "search": "480 relaxations and 363 tried hops (3 of them in the last stage) gave 325 minima and 296 saddles that were kept. Of those, 7 sites and 12 tops were converged at 540 eV and kept, which in r²SCAN at 300 °C have 92% of the defect's time and 90% of the resistance. The main ones are given.", "lowest_sites": [{"site": "O 143 (InGa2)", "hydrogen": [{"nearest_O_Å": 0.981, "next_O_Å": 1.82, "between_those_O_Å": 2.78, "nearest_O's_metals": "Ga at 1.89 Å (5 O), In at 2.21 Å (5 O)", "Bader_charge_e": 0.62}], "film's_change": {"furthest_move": "Ga by 1.15 Å", "move_over_0.5_Å": "1 Ga and 3 O", "bonds_broken": "3 In–O and 2 Ga–O", "bonds_made": "2 Ga–O"}, "over_the_lowest_eV": {"r²SCAN": 0.0, "HSE06": 0.0, "DD-PBE0": 0.0, "HISS": 0.0, "HSE06, relaxed": 0.0}, "share_of_the_defect's_time_in_r²SCAN": {"100 °C": "39%", "400 °C": "12%"}}, {"site": "O 143 (InGa2)", "hydrogen": [{"nearest_O_Å": 0.993, "next_O_Å": 1.67, "between_those_O_Å": 2.65, "nearest_O's_metals": "Ga at 1.84 Å (4 O), In at 2.24 Å (5 O)", "Bader_charge_e": 0.63}], "film's_change": {"furthest_move": "Ga by 1.17 Å", "move_over_0.5_Å": "1 Ga and 1 O", "bonds_broken": "2 In–O and 2 Ga–O", "bonds_made": "1 Ga–O"}, "over_the_lowest_eV": {"r²SCAN": 0.06, "HSE06": 0.09, "DD-PBE0": 0.09, "HISS": 0.12, "HSE06, relaxed": 0.08}, "share_of_the_defect's_time_in_r²SCAN": {"100 °C": "24%", "400 °C": "15%"}}], "lowest_way_across_in_r²SCAN": {"steps": 17, "sites": "O 88 (In4), O 139 (In2Ga2), O 76 (In2Ga), O 84 (In2Ga), O 131 (In3), O 97 (In3), O 172 (In4), O 88 (In4)"}, "limiting_steps": [{"step": "the proton turns on its O", "top": "a saddle", "sites": ["In3"], "H_moves_Å": 2.31, "film's_change": {"furthest_move": "In by 0.63 Å", "move_over_0.5_Å": "1 In", "bonds_broken": "1 In–O", "bonds_made": "1 In–O"}, "hydrogen": [{"nearest_O_Å": 0.973, "next_O_Å": 2.03, "between_those_O_Å": 2.82, "nearest_O's_metals": "In at 2.09 Å (6 O), In at 2.29 Å (6 O), In at 2.34 Å (6 O)", "Bader_charge_e": 0.58}], "atoms_within_3.5_Å_of_the_moving_H_xyz": "H 0.00 0.00 0.00; O -0.75 0.61 0.10; O 1.22 -1.08 1.22; In -1.10 -1.28 1.36; In 0.14 1.93 -1.26; O -1.04 -2.01 -0.61; O 2.03 0.69 -1.19; Ga 2.58 -0.63 0.06; O -0.05 0.26 -2.89; In -1.84 -1.08 -2.32; O 1.95 -1.90 -1.68; In -2.99 1.28 -0.02; O 0.34 2.80 1.62; O -1.05 -0.21 3.16; Ga 1.73 -0.36 -2.84", "imaginary_wavenumber_cm⁻¹": 572, "over_the_lowest_site_eV": {"r²SCAN": 1.31, "HSE06": 1.33, "DD-PBE0": 1.33, "HISS": 1.37, "HSE06, relaxed": 1.33}, "prefactor_from_r²SCAN's_lowest_site_THz": {"100 °C": 21.0, "200 °C": 20.0, "300 °C": 20.0, "400 °C": 20.0}, "share_of_the_network's_resistance_in_r²SCAN": {"100 °C": "32%", "400 °C": "16%"}}, {"step": "the proton turns on its O", "top": "a saddle", "sites": ["In3"], "H_moves_Å": 2.32, "film's_change": {"furthest_move": "In by 0.62 Å", "move_over_0.5_Å": "1 In", "bonds_broken": "1 In–O", "bonds_made": "1 In–O"}, "hydrogen": [{"nearest_O_Å": 0.973, "next_O_Å": 2.05, "between_those_O_Å": 2.84, "nearest_O's_metals": "In at 2.09 Å (6 O), In at 2.29 Å (6 O), In at 2.34 Å (6 O)", "Bader_charge_e": 0.58}], "atoms_within_3.5_Å_of_the_moving_H_xyz": "H 0.00 0.00 0.00; O -0.76 0.60 0.10; O 1.22 -1.09 1.24; In -1.08 -1.28 1.38; In 0.12 1.93 -1.26; O -1.00 -2.04 -0.58; O 2.02 0.68 -1.18; Ga 2.58 -0.65 0.06; O -0.06 0.26 -2.89; In -1.80 -1.13 -2.28; O 1.96 -1.91 -1.66; O 0.31 2.78 1.65; In -3.00 1.26 -0.02; Ga 1.74 -0.36 -2.84; O -1.04 -0.22 3.18", "imaginary_wavenumber_cm⁻¹": 567, "over_the_lowest_site_eV": {"r²SCAN": 1.37, "HSE06": 1.4, "DD-PBE0": 1.4, "HISS": 1.44, "HSE06, relaxed": 1.39}, "prefactor_from_r²SCAN's_lowest_site_THz": {"100 °C": 89.0, "200 °C": 86.0, "300 °C": 85.0, "400 °C": 86.0}, "share_of_the_network's_resistance_in_r²SCAN": {"100 °C": "23%", "400 °C": "25%"}}, {"step": "the proton turns on its O", "top": "a saddle", "sites": ["In4"], "H_moves_Å": 2.38, "film's_change": {"furthest_move": "O by 0.84 Å", "move_over_0.5_Å": "1 O"}, "hydrogen": [{"nearest_O_Å": 0.965, "next_O_Å": 2.2, "between_those_O_Å": 3.02, "nearest_O's_metals": "In at 2.22 Å (6 O), In at 2.26 Å (6 O), In at 2.44 Å (6 O)", "Bader_charge_e": 0.56}], "atoms_within_3.5_Å_of_the_moving_H_xyz": "H 0.00 0.00 0.00; O -0.42 -0.85 -0.15; O -0.43 2.05 0.65; O 2.05 0.38 -0.80; Ga 1.28 1.93 -0.09; In -2.43 0.07 0.10; In 1.88 -1.64 -0.29; In -0.77 -1.71 -2.21; O 0.21 0.46 3.04; O -2.23 -0.97 2.05; Ga -0.84 1.87 2.52; O 1.29 -1.99 -2.30; O 0.98 2.76 -1.72; O 2.73 -0.92 1.83; O -2.76 -1.15 -1.72; O -0.78 0.31 -3.37", "imaginary_wavenumber_cm⁻¹": 228, "over_the_lowest_site_eV": {"r²SCAN": 1.37, "HSE06": 1.49, "DD-PBE0": 1.51, "HISS": 1.71, "HSE06, relaxed": 1.48}, "prefactor_from_r²SCAN's_lowest_site_THz": {"100 °C": 240.0, "200 °C": 210.0, "300 °C": 190.0, "400 °C": 190.0}, "share_of_the_network's_resistance_in_r²SCAN": {"100 °C": "24%", "400 °C": "9%"}, "sets_the_barrier_in": ["HSE06", "DD-PBE0", "HISS", "HSE06, relaxed"]}, {"step": "the proton moves to another O", "top": "a saddle", "sites": ["In4", "In4"], "H_moves_Å": 0.93, "film's_change": {"furthest_move": "In by 0.42 Å", "bonds_broken": "1 In–O and 2 Ga–O", "bonds_made": "1 In–O"}, "hydrogen": [{"nearest_O_Å": 1.223, "next_O_Å": 1.25, "between_those_O_Å": 2.46, "nearest_O's_metals": "Ga at 2.13 Å (5 O), In at 2.14 Å (6 O), In at 2.32 Å (5 O)", "Bader_charge_e": 0.6}], "atoms_within_3.5_Å_of_the_moving_H_xyz": "H 0.00 0.00 0.00; O 0.15 -0.35 1.16; O -0.27 0.16 -1.20; In -0.37 -2.28 -0.02; Ga 1.39 1.23 1.86; In 1.24 1.55 -1.78; In -1.78 -0.06 2.05; O -2.29 -1.45 0.27; O 1.41 2.31 0.32; In -2.49 0.29 -1.31; O 1.69 -2.40 -0.17; O -2.84 1.16 0.63; O 2.81 0.06 1.39; O -0.21 1.79 2.74; In 2.34 -1.90 1.75; In -0.18 -0.97 -3.36", "imaginary_wavenumber_cm⁻¹": 952, "over_the_lowest_site_eV": {"r²SCAN": 1.39, "HSE06": 1.42, "DD-PBE0": 1.44, "HISS": 1.57, "HSE06, relaxed": 1.41}, "prefactor_from_r²SCAN's_lowest_site_THz": {"100 °C": 3700.0, "200 °C": 1500.0, "300 °C": 890.0, "400 °C": 620.0}, "share_of_the_network's_resistance_in_r²SCAN": {"100 °C": "3%", "400 °C": "4%"}, "sets_the_barrier_in": ["r²SCAN"]}], "long-range_barrier_eV": {"r²SCAN": 1.39, "HSE06": 1.49, "DD-PBE0": 1.51, "HISS": 1.71, "HSE06, relaxed": 1.48}, "its_range_across_methods": {"eV": 0.32, "percent_of_their_mean": 21}, "that_barrier_plus_the_lowest_site's_formation_energy_eV": {"r²SCAN": -0.12, "HSE06": -0.01, "DD-PBE0": 0.33, "HISS": 0.37, "HSE06, relaxed": 0.04}, "level_(+1/−1)_between_the_lowest_forms,_with_H⁻_alone_at_−1,_from_the_conduction_edge_eV": {"r²SCAN": 1.34, "HSE06": 1.16, "DD-PBE0": 0.81, "HISS": 0.72, "HSE06, relaxed": 1.12}, "that_level_with_the_lower_of_H⁻_and_a_hydroxyl_beside_two_trapped_electrons_eV": {"r²SCAN": 1.12, "HSE06": 1.05, "DD-PBE0": 0.72, "HISS": 0.72, "HSE06, relaxed": 0.99}, "methods_agree_on_that_one's_sign": true, "diffusivity": {"100 °C": {"log10_of_D_in_cm²/s": {"r²SCAN": -19.0, "HSE06": -20.1, "DD-PBE0": -20.3, "HISS": -22.9, "HSE06, relaxed": -20.0}, "range_in_decades": 3.9, "log10_of_D_at_the_edge": "the same", "proton's_over_deuteron's_in_r²SCAN": 1.6}, "200 °C": {"log10_of_D_in_cm²/s": {"r²SCAN": -15.4, "HSE06": -16.0, "DD-PBE0": -16.2, "HISS": -18.1, "HSE06, relaxed": -15.9}, "range_in_decades": 2.7, "log10_of_D_at_the_edge": "the same", "proton's_over_deuteron's_in_r²SCAN": 1.6}, "300 °C": {"log10_of_D_in_cm²/s": {"r²SCAN": -13.1, "HSE06": -13.4, "DD-PBE0": -13.5, "HISS": -15.0, "HSE06, relaxed": -13.4}, "range_in_decades": 1.9, "log10_of_D_at_the_edge": "the same", "proton's_over_deuteron's_in_r²SCAN": 1.6}, "400 °C": {"log10_of_D_in_cm²/s": {"r²SCAN": -11.5, "HSE06": -11.6, "DD-PBE0": -11.7, "HISS": -12.8, "HSE06, relaxed": -11.6}, "range_in_decades": 1.3, "log10_of_D_at_the_edge": "the same", "proton's_over_deuteron's_in_r²SCAN": 1.6}}, "Arrhenius_fit_of_D": {"activation_energy_eV": {"r²SCAN": 1.25, "HSE06": 1.41, "DD-PBE0": 1.43, "HISS": 1.68, "HSE06, relaxed": 1.39}, "log10_of_D0_in_cm²/s": {"r²SCAN": -2.1, "HSE06": -1.0, "DD-PBE0": -0.9, "HISS": -0.2, "HSE06, relaxed": -1.1}}, "notes": ["The defect was undone at 57 minima of charge +1, and the film gained under 0.05 eV at each."], "run_times": ["rough r²SCAN relaxations of a search, in our DFT code (180 atoms): 46 s on 8 vCPUs (Intel Xeon).", "rough r²SCAN searches for saddles, from guesses or nudged elastic bands, with their descents, in our DFT code, 120 runs (181 atoms): 26 to 148 s each on one H200.", "rough r²SCAN relaxations of a search, in our DFT code, 62 runs (180 atoms): 7 to 20 s each on one H200.", "rough r²SCAN searches for saddles, from guesses or nudged elastic bands, with their descents, in our DFT code, 3 runs (181 atoms): 138 to 312 s each on 8 vCPUs (AMD EPYC).", "r²SCAN relaxation and single point, in our DFT code, 7 runs (181 atoms): 12 to 21 s each on one H200.", "single points in HSE06, DD-PBE0, HISS, with the search for lower states, in our DFT code, 19 runs (181 atoms): 38 to 52 s each on one H200.", "HSE06 relaxation and single point, in our DFT code, 7 runs (181 atoms): 21 to 29 s each on one H200.", "the whole cell's rough r²SCAN force constants, by finite differences, in our DFT code, 19 runs (181 atoms): 125 to 170 s each on one H200.", "r²SCAN saddle search and single point, in our DFT code, 12 runs (181 atoms): 13 to 20 s each on one H200.", "HSE06 saddle search and single point, in our DFT code, 12 runs (181 atoms): 30 to 52 s each on one H200.", "the molecule H₂ in each method, in our DFT code (2 atoms): 61 s on one H200."]}